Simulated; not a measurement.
{"formula": "CoCr2SeS3", "space_group": "Imm2", "property": "effective masses", "method": {"name": "r²SCAN without spin–orbit coupling or phonons, as the bare bands' conductivity masses, averaged over each edge's carriers at 300 K", "program": "The DFT code and BoltzTraP2 26.3.1", "known_error": "We have no test on magnets, whose masses depend strongly on the functional."}, "notes": ["A carrier's mass is the harmonic mean over directions.", "The distance to the next band is the least at one k-point, among the states within 0.1 eV of the edge.", "A density-of-states mass is that of one band with both spins which would hold as many carriers.", "The moments are held in their order, which a real crystal may have lost at 300 K. Another order, even of nearly the same energy, can halve or double a heavy mass.", "The remaining notes are on the crystal's structure and ground state.", "r²SCAN's large moments can open a gap in a chalcogenide or pnictide of Fe, Co or Ni that is really a metal, as FeSe is, though a real gap may also be over twice as wide.", "r²SCAN can choose the wrong magnetic order, or give one to a crystal that really has none."], "caution": "Some of these results are doubtful; see the notes after them.", "values": {"electron_mass_mₑ": 2.6, "electron_masses_by_direction_mₑ": {"along a": 2.4, "along b": 2.5, "along c": 2.8}, "electron_density_of_states_mass_mₑ": 3.3, "effective_density_of_conduction_states_at_300_K_per_cm3": 1.5e+20, "conduction_bottom_at": "Γ", "distance_to_the_next_conduction_band_of_its_spin_eV": 0.0, "distance_to_the_conduction_bottom_of_the_other_spin_eV": 0.46, "hole_mass_mₑ": 0.73, "hole_masses_by_direction_mₑ": {"along a": 0.49, "along b": 0.9, "along c": 1.0}, "hole_density_of_states_mass_mₑ": 1.0, "effective_density_of_valence_states_at_300_K_per_cm3": 2.6e+19, "valence_top_at": "Γ", "distance_to_the_next_valence_band_of_its_spin_eV": 0.0, "distance_to_the_valence_top_of_the_other_spin_eV": 0.03}, "structure": {"cell": {"a": 7.107, "b": 7.095, "c": 10.038}, "sites": [["Co", "2a", 0, 0, 0], ["Co", "2b", 0, 0.5, 0.2715], ["Cr", "4c", 0.2491, 0, 0.3965], ["Cr", "4d", 0, 0.2427, 0.6426], ["Se", "4c", 0.2608, 0, 0.147], ["S", "4c", 0.2363, 0, 0.6369], ["S", "4d", 0, 0.2312, 0.4031], ["S", "4d", 0, 0.271, 0.8814]], "relaxed_in": "r²SCAN", "starting_structure": "a calculated one from the Alexandria database"}, "ground_state": {"method": "r²SCAN", "program": "dft", "energy_above_hull_meV_per_atom": 10, "magnetic_order": "ferrimagnetic"}, "notes_on_the_results": {"notes": ["The gap of these bands, 0.52 eV, is well under HSE06's, 1.39, but HSE06 can overstate the gaps of such compounds, so either may be the nearer.", "The real crystal may be a metal, without these band edges."]}, "run_times": {"this_property": ["r²SCAN single point with band energies, 6 runs (14 atoms, 144 k-points, spin-polarised): from 24 s (bands at 38 k-points) to 93 s (bands at 320 k-points) on 16 vCPUs (AMD EPYC), summing to 7.1 min.", "BoltzTraP2, band interpolation and Boltzmann transport (14 atoms, 11 bands, 760 irreducible k-points): 31 s on 4 vCPUs (AMD EPYC).", "Together these used 1.9 vCPU-hours."]}}